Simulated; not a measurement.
{"property": "capture of carriers at a defect's level", "host": "wurtzite GaN", "formula": "GaN", "space_group": "P6_3mc", "defect": "Sc on a site of Ga next to an interstitial H", "symbol": "Sc_Ga–H_i", "level": "(0/-1)", "series": ["Capture at the levels of Sc_Ga–H_i in wurtzite GaN", "Capture at the (0/-1) level of Sc_Ga in wurtzite GaN, alone and with a neighbouring defect", "Capture at the (0/-1) level of H_i in wurtzite GaN, alone and with a neighbouring defect"], "method": "Every value is calculated by DFT, and not measured, in our plane-wave PAW DFT code. Each is under its method's name: the screened hybrid HSE06; DD-r²SCAN, which is r²SCAN with a share of 1/ε∞ = 0.184 of unscreened exact exchange; the middle-range hybrid HISS; or plain r²SCAN, whose gap is too narrow. The cell has 156 sites, on r²SCAN's lattice, with one mean-value k-point and smooth cutoffs centred on 480 eV (HSE06 and HISS) and 510 eV (DD-r²SCAN and r²SCAN). Each charge's start came from a search of many sites, shapes and spins in r²SCAN and HSE06, on an earlier build. HSE06 relaxed those starts. To find two states that a downhill path joins, one charge's structure is then given the other charge and relaxed. Each method relaxed both states at those spins, and followed each along the line through the minima, with closed shells kept unpolarised. Lower electronic states were searched for at both minima's structures, and not at the other points. The points take a looser SCF tolerance than the default, which moved a test's energy by under 0.2 meV. Where the carrier leaves its orbital on the defect, the difference of the two curves is extended as a straight line. Levels have Kumagai and Oba's correction (Phys. Rev. B 89, 195205), and count from that method's own band edges. The ions beyond the cell are added, as a second vibration that a point charge displaces, to the relaxation energies, Huang–Rhys factors, light, barriers and cross-sections. Cross-sections follow Alkauskas, Yan and Van de Walle (Phys. Rev. B 90, 075202), on each method's anharmonic curves. All take HSE06's electron–phonon coupling with the bands within 26 meV of the edge, uncorrected for the cell's charge, and a point charge's Sommerfeld factor at HSE06's harmonic mean mass. That analysis is by our own code. There is no spin–orbit coupling, dispersion term, vibrational entropy or narrowing of the gap by vibrations.", "lab_check": {"result": "This kind missed most of the marks that were set before it was compared with measurements. Only its levels passed. The figures are HSE06's, mostly for Si, Ge and GaN, and no gate oxide or silicon nitride was checked.", "levels": "Passed in HSE06 and DD-r²SCAN, and missed in the other two. 55 of 57 were found, and missed by 0.13 eV on average (10% of the gap), and by up to 0.67. DD-r²SCAN's missed by 0.13, HISS's by 0.18 and r²SCAN's by 0.28. Differences within a host missed by 0.14 eV, which is 90% of their mean size, though those over 0.2 eV had the right sign in 93% of pairs. The only three in oxides (Ga₂O₃ and ZnO) were all about 0.4 eV too shallow (34 to 71% of their depth). HSE06's gaps of GaN and AlN are 8% too narrow, and the other hybrids' 5 to 16% too wide. Oxides' gaps may be further off.", "relaxation_energies": "Missed. 20 were too large by 0.17 eV on average (53% of the measured mean), as an offset and not a factor, and the other hybrids' were larger still. In GaN about 0.07 eV of that comes from how the measured ones are defined. Changes within a host were good to 28%, and those over 0.1 eV had the right sign in 96% of pairs. Ten phonon energies were 37% too low, largely as they leave out the ions beyond the cell.", "light": "Missed. All 16 energies were too low, by 0.45 eV on average (17%; DD-r²SCAN's missed by 12% and HISS's by 11%) and by up to 1.3 in ZnO, though changes over 0.2 eV within a host all had the right sign. Ten widths in GaN were within 11% on average, but their order was unreliable.", "cross_sections": "Missed badly. 30 of 44 got a value. The 16 that release under three times their relaxation energy were off by a median factor of 10, and by up to 10⁵. The other 14 were off by a median factor of about 6,000, and by up to 10¹⁰ or more, nearly all too low, as were all 7 at attractive centres.", "barriers": "Missed. The cross-sections' own had a value for only 11, which missed by 0.02 eV on average, or as much as their size. Of the 16 classical barriers on the curves, 8 were under 0.1 eV, and the rest were 0.12 to 2.3 eV. So a high barrier or a small cross-section here doesn't show that the real capture is slow."}, "known_error": "A random sample, of 69 levels of 25 defects, was repeated in HSE06 in a cell about twice as large, at one k-point. In gaps over 2 eV the levels moved by 0.3% of the gap on average, the relaxation energies by 1.5% of their mean and the barriers by 5% of theirs. In narrower gaps those were 1.3%, 7% and 27%, the last mostly in a few cases. Cross-sections typically moved under twofold, but at worst by over 10⁵ (in Ge). By the later, fuller set of those repeats, about one in nine distances between the minima, and one in seven Huang–Rhys factors, moved by 10% or more. Searching 26 crossings in all coordinates changed their barriers by about 20% of their mean, and lowered 5 by over 0.1 eV. In a small cell, VASP's HSE06 repeated 172 sums of the two relaxation energies to 0.3% of their mean in the wider gaps, and to 0.5% in the narrower. In one more it ended in another electronic state, and was 55% higher. A barrier that rests on an extended curve is rough. Searching 61 defects again, with three times the random moves, found a lower state at 7 of their 183 stable charges (4%).", "definitions": "Q is the mass-weighted distance along the straight line from the higher charge's minimum (x = 0) to the lower's (x = 1). A charge's relaxation energy is its energy at the other's structure above its own minimum. Its phonon energy is from the cell's curvature along Q about that minimum, and its Huang–Rhys factor counts the phonons in its relaxation. A barrier on the curves is the least classical energy at which the two states meet, with the carrier at its band's edge. Tunnelling or a crossing off the line can make a real activation energy far lower, and a repulsive centre's field adds to it. Marcus's is (released − λ)²/4λ, for the mean relaxation energy λ, where the two are within twofold. A capture is inverted if it releases more than the final charge's relaxation energy. Light's energies are vertical ones, between the level and that band's edge. They're given where they lie in the gap and both charges keep the carrier on the defect, and don't show that it glows. A width is at half height, for a Gaussian. It takes one vibration along the line for all those in the cell, and so is narrower than they would give wherever soft and stiff ones both take part. A cross-section is for direct capture by many phonons alone, into one final structure, and is the coefficient over √(3kT/m), with the density-of-states mass. It leaves out capture through excited or hydrogen-like states, other vibrations, Auger capture and light, so a real one can be far larger. The carrier is taken to be in its band, though many oxides trap holes by themselves. A host's atom between the sites, with an empty site beside it, has sometimes just swung aside by about 1 Å, with its bonds whole. A small v is a vacancy.", "notes_with_values_in_HSE06_unless_they_name_another_method": ["Some of these results are doubtful; see the notes after them."], "band_gap_eV": {"HSE06": 3.21, "DD-r²SCAN": 3.69, "HISS": 4.06, "r²SCAN": 2.36}, "level_above_valence_band_eV": {"HSE06": 1.59, "DD-r²SCAN": 1.81, "HISS": 1.9, "r²SCAN": 1.09}, "distance_between_the_minima_u½Å": {"HSE06": 1.94, "DD-r²SCAN": 2.02, "HISS": 2.01, "r²SCAN": 1.9}, "longest_move_of_an_atom_Å": {"HSE06": 0.27, "DD-r²SCAN": 0.27, "HISS": 0.29, "r²SCAN": 0.22}, "part_of_each_relaxation_energy_from_ions_beyond_the_cell_eV": 0.14, "states": [{"charge": 0, "net_spin_μB": 1, "structure_in_HSE06": "One Sc lies on a 4-fold site of Ga, with 1 H at 2.05 Å and 4 N at 2.06 to 2.10 Å. One H lies between the sites, with 1 Sc at 2.05 Å, 5 Ga at 2.10 to 2.51 Å and 6 N at 2.13 to 2.51 Å. Those two atoms are 2.05 Å apart. Only an atom's twelve nearest neighbours are counted, and others may be as near as the last.", "relaxation_energy_eV": {"HSE06": 0.8, "DD-r²SCAN": 0.84, "HISS": 0.95, "r²SCAN": 0.65}, "phonon_energy_meV": {"HSE06": 40, "DD-r²SCAN": 40, "HISS": 43, "r²SCAN": 36}, "Huang_Rhys_factor": {"HSE06": 18.0, "DD-r²SCAN": 19.0, "HISS": 21.0, "r²SCAN": 16.0}}, {"charge": -1, "net_spin_μB": 0, "structure_in_HSE06": "One Sc lies on a 4-fold site of Ga, with 1 H at 1.85 Å and 4 N at 2.08 to 2.14 Å. One H lies between the sites, with 1 Sc at 1.85 Å and 2 Ga at 1.86 to 1.87 Å. Those two atoms are 1.85 Å apart.", "relaxation_energy_eV": {"HSE06": 1.08, "DD-r²SCAN": 1.14, "HISS": 1.24, "r²SCAN": 0.93}, "phonon_energy_meV": {"HSE06": 47, "DD-r²SCAN": 47, "HISS": 49, "r²SCAN": 44}, "Huang_Rhys_factor": {"HSE06": 21.0, "DD-r²SCAN": 23.0, "HISS": 24.0, "r²SCAN": 19.0}}], "electron_capture": {"reaction": "Sc_Ga–H_i(0) + e⁻ → Sc_Ga–H_i(-1)", "centre": "neutral", "energy_released_eV": {"HSE06": 1.62, "DD-r²SCAN": 1.88, "HISS": 2.16, "r²SCAN": 1.27}, "barrier_on_the_curves_eV": {"HSE06": 0.06, "r²SCAN": 0.03}, "Marcus's_barrier_eV": {"HSE06": 0.12, "DD-r²SCAN": 0.2, "HISS": 0.26, "r²SCAN": 0.07}, "emitted_light_eV": {"HSE06": 0.54, "DD-r²SCAN": 0.74, "HISS": 0.92, "r²SCAN": 0.34}, "its_width_at_0_K_eV": {"DD-r²SCAN": 0.58, "HISS": 0.61}, "absorbed_light_that_frees_the_carrier_eV": {"HSE06": 2.43, "DD-r²SCAN": 2.72, "HISS": 3.11, "r²SCAN": 1.92}, "direct_multiphonon_cross_section_at_300_K_cm²": {"HSE06": 6.7e-15, "DD-r²SCAN": 2.1e-15, "HISS": 7e-16, "r²SCAN": 1.6e-14}, "its_range_among_the_hybrids_in_decades": 1.0, "in_HSE06": {"coupling_eV_per_u½Å": 0.088, "coupling_taken_at": "Sc_Ga–H_i(-1)", "Sommerfeld_factor_at_300_K": 1.0, "coefficient_at_300_K_cm³_per_s": 1.8e-07, "cross_section_cm²": {"150 K": 6.4e-15, "450 K": 7.4e-15}, "its_activation_energy_near_300_K_eV": 0.01}}, "hole_capture": {"reaction": "Sc_Ga–H_i(-1) + h⁺ → Sc_Ga–H_i(0)", "centre": "attractive", "energy_released_eV": {"HSE06": 1.59, "DD-r²SCAN": 1.81, "HISS": 1.9, "r²SCAN": 1.09}, "barrier_rests_on_an_extended_curve_in": "HSE06, DD-r²SCAN and r²SCAN", "Marcus's_barrier_eV": {"HSE06": 0.11, "DD-r²SCAN": 0.17, "HISS": 0.15, "r²SCAN": 0.03}, "emitted_light_eV": {"HSE06": 0.79, "DD-r²SCAN": 0.97, "HISS": 0.94, "r²SCAN": 0.45}, "its_width_at_0_K_eV": {"HSE06": 0.42, "DD-r²SCAN": 0.42, "HISS": 0.46}, "absorbed_light_that_frees_the_carrier_eV": {"HSE06": 2.67, "DD-r²SCAN": 2.95, "HISS": 3.14, "r²SCAN": 2.02}, "doubts_on_the_cross_section": "An attractive centre often captures much faster through its hydrogen-like states.", "direct_multiphonon_cross_section_at_300_K_cm²": {"HSE06": 2.1e-16, "DD-r²SCAN": 1.2e-17, "HISS": 4.4e-17, "r²SCAN": 1.1e-14}, "its_range_among_the_hybrids_in_decades": 1.2, "in_HSE06": {"coupling_eV_per_u½Å": 0.028, "coupling_taken_at": "Sc_Ga–H_i(0)", "Sommerfeld_factor_at_300_K": 12.0, "coefficient_at_300_K_cm³_per_s": 2.1e-09, "cross_section_cm²": {"150 K": 2.3e-16, "450 K": 3e-16}, "its_activation_energy_near_300_K_eV": 0.01}}, "agreement_between_methods": {"the_level_lies": {"in the gap's lower half": "HSE06, DD-r²SCAN, HISS and r²SCAN"}, "the_lower_barrier_on_the_curves_is": {"the electron's": "HSE06, DD-r²SCAN, HISS and r²SCAN"}, "the_electron's_capture_is": {"inverted": "HSE06, DD-r²SCAN, HISS and r²SCAN"}, "the_hole's_capture_is": {"inverted": "HSE06, DD-r²SCAN, HISS and r²SCAN"}, "range_of_λ_among_the_hybrids_as_percent_of_its_mean": 16}, "atoms_in_HSE06": {"orbital_that_takes_the_carrier": "By Löwdin's projections at x = 0.5 and one k-point, which can make like atoms differ, it has 38% on H1 (mostly s), 7% on Sc1 (mostly d), 6% on N7 (mostly p) and 5% on N5 (mostly p), and 3% on the half of the atoms that is furthest from the defect.", "bonds_and_near_distances_that_change_most_Å_from_0_to_-1": ["Ga2–H1 2.103 → 1.867", "Ga1–H1 2.099 → 1.863", "Sc1–H1 2.048 → 1.850", "N3–Sc1 2.066 → 2.143", "Ga1–N8 1.943 → 2.018", "Ga2–N9 1.944 → 2.019"], "columns": "atom | place at x = 0, in Å from the defect's middle | move to x = 1, in Å | moments at x = 0 and 1, in μB | Bader charges likewise", "nearest_atoms": ["Sc1 | -0.78 -0.45 -0.50 | 0.09 0.05 0.04 | 0.08 0.00 | 1.94 1.93", "H1 | 0.78 0.45 0.50 | 0.02 0.01 -0.27 | 0.34 0.00 | -0.13 -0.59", "N1 | 0.91 -1.45 -1.14 | 0.01 -0.05 -0.05 | 0.04 0.00 | -1.73 -1.74", "N2 | -0.80 1.51 -1.14 | -0.04 0.03 -0.05 | 0.04 0.00 | -1.73 -1.74", "N3 | -2.48 -1.43 -1.12 | 0.03 0.01 0.01 | 0.02 0.00 | -1.74 -1.75", "N4 | -0.80 -0.46 1.60 | -0.03 -0.01 0.04 | 0.07 0.00 | -1.71 -1.72", "Ga1 | 0.81 2.32 -0.45 | 0.00 -0.11 0.04 | 0.04 0.00 | 1.69 1.70", "Ga2 | 2.42 -0.46 -0.45 | -0.10 0.05 0.04 | 0.04 0.00 | 1.69 1.70", "N5 | 0.81 2.32 1.53 | 0.00 0.03 0.04 | 0.06 0.00 | -1.67 -1.68", "N6 | 2.41 -0.46 1.53 | 0.03 -0.01 0.04 | 0.06 0.00 | -1.67 -1.68", "N7 | 2.41 1.39 -1.10 | 0.06 0.03 -0.05 | 0.04 0.00 | -1.68 -1.69", "Ga3 | 0.81 -1.38 2.18 | 0.00 0.02 -0.01 | 0.01 0.00 | 1.69 1.68", "Ga4 | -0.79 1.40 2.18 | 0.02 -0.01 -0.01 | 0.01 0.00 | 1.69 1.68", "Ga5 | 2.40 1.39 2.16 | -0.02 -0.01 -0.01 | 0.01 0.00 | 1.69 1.69", "N8 | 0.82 4.16 -1.08 | 0.00 -0.04 0.02 | 0.01 0.00 | -1.69 -1.68", "N9 | 4.01 -1.37 -1.08 | -0.03 0.02 0.02 | 0.01 0.00 | -1.68 -1.68"]}, "curves_in_HSE06": {"columns": "x | Q in u½Å | the cell's energy in eV above its own minimum, of Sc_Ga–H_i(0) | of Sc_Ga–H_i(-1). Brackets mark a point that the curve leaves out, as one charge's electrons are changing their state there or before it, and a dash one that wasn't obtained.", "points": ["-1.90 | -3.69 | 2.574 | –", "-1.38 | -2.68 | 1.392 | (4.123)", "-0.91 | -1.76 | 0.602 | (2.972)", "-0.45 | -0.87 | 0.146 | 1.861", "0.00 | 0.00 | 0.000 | 0.936", "0.25 | 0.49 | 0.044 | 0.539", "0.50 | 0.97 | 0.173 | 0.244", "0.75 | 1.46 | 0.381 | 0.062", "1.00 | 1.94 | 0.660 | 0.000", "1.38 | 2.67 | 1.203 | 0.146", "1.76 | 3.42 | (1.902) | 0.605", "2.15 | 4.18 | (2.792) | 1.402", "2.56 | 4.98 | – | 2.597"]}, "host_crystal": {"primitive_cell_Å": ["3.1839 0.0000 0.0000", "-1.5920 2.7574 0.0000", "0.0000 0.0000 5.1846"], "supercell_matrix": [[3, -1, 1], [-2, -3, 2], [1, -2, -2]], "nearest_image_Å": 12.6, "means_over_directions_in_r²SCAN": {"optical_permittivity": 5.43, "static_permittivity": 9.95, "mean_longitudinal_optical_phonon_meV": 91}, "masses_of_one_band_and_valley_in_HSE06": {"electron": {"density_of_states": 0.2, "harmonic_mean": 0.2}, "hole": {"density_of_states": 1.4, "harmonic_mean": 0.51}}}, "notes_on_the_results": {"notes_with_values_in_HSE06_unless_they_name_another_method": ["Sc_Ga–H_i(0) is never the lowest charge (a negative U), by at least 1.17 eV: +1 and -1 are equal at 2.75 eV from the valence band's edge.", "In the search for starts this pair at 0 lay above its separated parts at every Fermi level, so there it isn't bound, and would last only while they can't move."]}, "run_times": ["HSE06 relaxation and search for lower electronic states in our DFT code, 3 runs (157 atoms): 534 to 1,143 s each on 32 vCPUs (Intel Xeon).", "HSE06 in our DFT code: both charges' relaxations, the points of both curves, and the searches for lower electronic states (157 atoms): 2,358 s on 32 vCPUs (AMD EPYC).", "HSE06 relaxation of the perfect supercell, and band edges in the primitive cell, in our DFT code (156 atoms): 19 s on one H200.", "HSE06 electron–phonon couplings with the band edges in our DFT code (157 atoms): 7,411 s on 32 vCPUs (Intel Xeon).", "DD-r²SCAN in our DFT code: both charges' relaxations, the points of both curves, and the searches for lower electronic states (157 atoms): 8,934 s on 32 vCPUs (Intel Xeon).", "DD-r²SCAN relaxation of the perfect supercell, and band edges in the primitive cell, in our DFT code (156 atoms): 17 s on one H200.", "HISS in our DFT code: both charges' relaxations, the points of both curves, and the searches for lower electronic states (157 atoms): 3,544 s on 32 vCPUs (AMD EPYC).", "HISS relaxation of the perfect supercell, and band edges in the primitive cell, in our DFT code (156 atoms): 28 s on one H200.", "r²SCAN in our DFT code: both charges' relaxations, the points of both curves, and the searches for lower electronic states (157 atoms): 408 s on 32 vCPUs (AMD EPYC).", "r²SCAN relaxation of the perfect supercell, and band edges in the primitive cell, in our DFT code (156 atoms): 12 s on one H200."]}